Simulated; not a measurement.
{"formula": "MoP", "space_group": "P-6m2", "property": "a calculation that gave no result", "of": {"calculation": "a search for hops corrected by DFT", "settings": {"ion": "Mo", "by": "interstitial", "directions": 1}}, "method": {"name": "a search for hops corrected by DFT, for the crystal as relaxed in r²SCAN", "program": "UPET 0.3.1, and the DFT code"}, "structure": {"cell": {"a": 3.235, "c": 3.182}, "sites": [["Mo", "1a", 0, 0, 0], ["P", "1d", "1/3", "2/3", 0.5]], "relaxed_in": "r²SCAN", "starting_structure": "a measured one from the Crystallography Open Database"}, "ground_state": {"method": "r²SCAN", "program": "dft", "energy_above_hull_meV_per_atom": 0, "magnetic_order": "none"}, "notes_on_the_results": {"notes": ["No barrier is given for interstitial Mo, since one candidate hop was only screened, and not followed to its saddle, and the learned potential errs too much for this defect to be sure that this hop isn't the lowest. The search ran in the learned potential PET-OMat, in a supercell of 54 atoms that repeats every 9.5 Å, with the crystal's lattice held. The interstitial is neutral, since the crystal is a metal. As the potential relaxes it, without DFT, the interstitial can rest in several forms. Form A is at (0.67, 0.33, 0.29), with 3 P at 2.25 Å and 3 Mo at 2.40 Å. Form B, which is 0.53 eV higher, is at (0.24, 0.47, 0.39), with 1 P at 2.25 Å and 4 Mo at 2.36 to 2.73 Å (1 atom of P has moved 1.7 Å). In r²SCAN, with the potential's correction for the cell's size, form A is the lowest, and form B is 0.62 eV higher. Energies are counted from the interstitial's lowest form, and the potential's values, with the same correction for the cell's size, are in brackets. Those, and the lengths of the hops, come from structures that the potential relaxed and DFT didn't. The interstitial's hop calculated in r²SCAN is one from form A to form B, of 1.64 Å, with its saddle at 0.26 eV (0.53). The potential's own energies, on structures that it relaxed and DFT didn't, give 0.53 eV. Taken as they stand, DFT's give a path in the ab plane at 0.62 eV, which includes −0.01 eV for the cell's size, from structures that the potential relaxed and DFT didn't. That figure fails a check, so it may be far off, and doesn't count as a value. Within one search, any second potential only recalculates the energies, with no atom moved, and its figures aren't given here."]}, "run_times": {"this_calculation": ["The learned potential PET-MAD, relaxations and nudged elastic bands for an interstitial's hops (55 atoms, at least 23 paths, minima and saddles relaxed again with 325 atoms): 23 min on 16 vCPUs (AMD EPYC).", "The learned potential PET-OMat, relaxations and nudged elastic bands for an interstitial's hops (55 atoms, at least 6 paths, minima and saddles relaxed again with 325 atoms): 19 min on 16 vCPUs (AMD EPYC).", "The learned potential PET-OMat, finite-difference Hessian to precondition DFT's steps, 3 runs (55 atoms): 31 to 32 s each on 4 vCPUs (AMD EPYC), summing to 94 s.", "r²SCAN single point, 12 runs (55 atoms, 5×5×5 k-mesh): 58 s to 9.7 min each on 16 vCPUs, summing to 53 min.", "Together these used 26 vCPU-hours."]}}